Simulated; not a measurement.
{"formula": "Y5Re2O12", "space_group": "C2/m", "property": "Bader charges", "method": {"name": "r²SCAN, with Bader's analysis of the density", "program": "our DFT code", "known_error": "In our tests on over 100 crystals, our DFT code's and VASP's mean charges of an element differed by 0.01 e in the median, and by about 0.3 e at most, in perchlorates, where our DFT code's match a calculation with all the electrons."}, "notes": ["Sites are numbered by element in the order of the structure's list, and are given only where an element's atoms differ by 0.05 e or more.", "A Bader charge is not an oxidation state: in a salt it's usually smaller, and in an alloy it also counts how the atoms share the space.", "Our own script averages the atoms' charges, and gives any maximum of the density on a bond between two like atoms of a non-metal or metalloid to those atoms.", "The values leave out spin–orbit coupling.", "The remaining notes are on the crystal's structure and ground state.", "r²SCAN can choose the wrong magnetic order, or give one to a crystal that really has none."], "caution": "The crystal's structure or ground state is in some doubt; see the notes after the results.", "values": {"mean_charges_e": {"Y": 2.25, "Re": 2.29, "O": -1.32}, "charges_of_unlike_sites_e": {"Y1": 2.28, "Y2": 2.23, "Y3": 2.26, "O1": -1.15, "O2": -1.28, "O3": -1.45, "O4": -1.29}, "mean_basin_volumes_Å3": {"Y": 12.5, "Re": 10.2, "O": 13.8}}, "structure": {"cell": {"a": 12.398, "b": 5.617, "c": 7.503, "beta": 107.91}, "sites": [["Y", "2a", 0, 0, 0], ["Y", "4i", 0.304, 0, 0.1416], ["Y", "4i", 0.3144, 0, 0.6745], ["Re", "4h", 0, 0.2129, 0.5], ["O", "4i", 0.0007, 0, 0.2943], ["O", "4i", 0.4989, 0, 0.324], ["O", "8j", 0.1541, 0.2518, 0.0742], ["O", "8j", 0.164, 0.2521, 0.5831]], "relaxed_in": "r²SCAN", "starting_structure": "a calculated one from the Materials Project"}, "ground_state": {"method": "r²SCAN", "program": "our DFT code", "energy_above_hull_meV_per_atom": 0, "magnetic_order": "ferromagnetic", "kind_of_order_is_decided_in_this_method": false}, "notes_on_the_results": {"notes": ["The remaining notes are on the crystal's structure and ground state.", "The magnetic order is undecided, since the lowest states are too close to rank with confidence.", "In r²SCAN, a gap as narrow as this crystal's is often half the real one, or less."]}, "run_times": {"this_property": ["Our DFT code, r²SCAN single point with Bader charges (19 atoms, 405 k-points, spin-polarised): 36 s on 16 vCPUs (AMD EPYC)."]}}